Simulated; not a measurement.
{"formula": "Mg2HgCdS4", "space_group": "I-42m", "property": "point defect", "of": {"defect": "Hg on Cd's site"}, "method": {"name": "DD-RSH-CAM supercell at one k-point, with the atoms held where r²SCAN left them after a search in PBEsol, and corrected for its size", "program": "VASP 6.6.1, with our DFT code for the band gap and the permittivities, and pydefect 0.10.1 for the correction"}, "notes": ["Charges from +2 to −2 were calculated, in a supercell of 48 atoms whose images lie 10.8 Å apart. There, at one mean-value k-point, away from Γ, VASP relaxed 17 defect structures with PBEsol, and then, with r²SCAN, the best at each charge that the defect held. A relaxation stops, often at its first step in the second functional, once it is predicted to gain under 4 meV more in the first or 8 meV in the second, and that gain is counted. One that runs out of steps may have up to 50 meV left. The size correction (after Kumagai and Oba) uses a static permittivity of 8.8 to 9.6 by axis.", "VASP then ran DD-RSH-CAM on three of the defect's structures and on the perfect cell, with the atoms held. Those are the states that were stable in r²SCAN or might become so, and the hybrid hasn't tested any other charge. The valence-band top is the perfect cell's highest level, moved by r²SCAN's step from its k-point to the true top, and the gap of 3.3 eV is DD-RSH-CAM's by our DFT code. These values leave out spin–orbit coupling, which hardly changes the ground state's gap. DD-RSH-CAM's share of exact exchange falls from 100% at short range to 20% at long range, which is the inverse of the crystal's electronic permittivity, and is half way between at 0.4 Å.", "An electron that might trap itself beside it wasn't sought. This Hg has no valence electron left to give once the defect's charge is 0, so at +2 the further holes are on the host's atoms. Only the nearest neighbours are listed, so longer bonds may be left out.", "The remaining notes are on the crystal's structure and ground state.", "The gap in r²SCAN is typically 20 to 30% too narrow, by our tests."], "values": {"host_band_gap_eV": 3.28, "stable_charges": [2, 0], "transition_levels": [{"charges": "+2/0", "above_valence_band_eV": 0.7, "below_conduction_band_eV": 2.57}]}, "structure": {"cell": {"a": 5.799, "c": 11.475}, "sites": [["Mg", "4d", 0, 0.5, 0.25], ["Hg", "2a", 0, 0, 0], ["Cd", "2b", 0, 0, 0.5], ["S", "8i", 0.2479, 0.2479, 0.3673]], "relaxed_in": "r²SCAN", "starting_structure": "a calculated one from the Alexandria database"}, "ground_state": {"method": "r²SCAN", "program": "our DFT code", "energy_above_hull_meV_per_atom": 27, "magnetic_order": "none"}, "notes_on_the_results": {"notes": ["As the Fermi level rises through the gap, the defect's charge goes from +2 to 0. (+2/0) lies 0.70 eV above the valence-band top and 2.57 eV below the conduction-band bottom. It takes more than one electron at once (negative U), and there the charge +1 lies 0.59 eV higher. No negative state was found to be stable in the gap.", "Counting from the valence-band top, the study from r²SCAN's energies, in HSE06's gap of 2.6 eV, has (+2/0) at 0.25 eV. That puts (+2/0) 2.33 eV below HSE06's conduction-band bottom.", "At a charge of 0, it has 4 S at 2.57 Å, where Cd had 4 S at 2.54 Å. At a charge of +2, it has 3 S at 2.37 to 2.89 Å, where Cd had 4 S at 2.54 Å (of which 1 S is now 2.96 Å away), and lies 1.1 Å off the site, and 2 S atoms have moved 1.0 Å off their sites, and two S have formed a bond of 2.13 Å."], "on_the_method": {"known_error": "This sort of defect wasn't checked systematically, but donors' levels deeper than 0.1 eV were 0.4 eV from measured ones on average, and anion vacancies' 0.2 eV."}}, "run_times": {"this_property": ["Our DFT code, r²SCAN DFPT permittivity and Born charges with their ground state (8 atoms, 75 k-points, further k-points of its own for the field's response): 40 s on 4 vCPUs (AMD EPYC).", "Our DFT code, RPA@r²SCAN dielectric matrix at one q-point with its ground state (8 atoms, 4 k-points, 805 empty bands, 150 eV screening cutoff): 18 s on 16 vCPUs (AMD EPYC).", "Our DFT code, DD-RSH-CAM single point (8 atoms, 75 k-points): 39 s on 16 vCPUs (AMD EPYC).", "Our DFT code, DD-RSH-CAM's screened stand-in single point with band energies (8 atoms, 75 k-points, bands at 1 k-point): 50 s on 16 vCPUs (AMD EPYC).", "Our DFT code, r²SCAN single point (8 atoms, 75 k-points): 7 s on 4 vCPUs (AMD EPYC).", "Our DFT code, HSE06 single point with band energies (8 atoms, 75 k-points, bands at 1 k-point): 42 s on 16 vCPUs (AMD EPYC).", "Our DFT code, r²SCAN single point with band energies (8 atoms, 5×5×5 k-mesh, bands at 4 k-points): 7 s on 4 vCPUs (AMD EPYC).", "Our DFT code, r²SCAN DFPT Γ-point phonons, permittivity and Born charges with their ground state (8 atoms, 75 k-points, further k-points of its own for the field's response): 22 s on 16 vCPUs (AMD EPYC).", "pydefect, finite-size charge corrections, 18 runs: 2 to 6 s each on 4 vCPUs (AMD EPYC), summing to 69 s.", "Its runs, timed or not, include those on the perfect crystal, and the semilocal search for the defect's structures."]}}